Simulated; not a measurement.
{"formula": "Cu2CdSnSe4", "space_group": "I-42m", "property": "relaxed structure and ground state", "method": {"name": "rVV10", "program": "VASP 6.6.1", "in_general": "The crystal is relaxed with density functional theory in VASP, a plane-wave PAW code, using rVV10, a nonlocal van der Waals functional, with spin. DFT starts from a learned potential's guess (PET-MAD or PET-OMat) where that lies near the starting structure, and from the starting structure too where the guess goes far. A few collinear magnetic orders are tried wherever a moment survives, and the relaxation keeps the starting symmetry unless such an order lowers it. All this is at 0 K, for perfectly ordered crystals, without zero-point energy, spin–orbit coupling or a Hubbard U. VASP gives the energies, forces and stresses, and our own optimiser moves the atoms and the cell, with the stress corrected for the finite cutoff."}, "structure": {"cell": {"a": 5.951, "c": 11.676}, "sites": [["Cu", "4d", 0, 0.5, 0.25], ["Cd", "2a", 0, 0, 0], ["Sn", "2b", 0, 0, 0.5], ["Se", "8i", 0.2459, 0.2459, 0.3585]], "relaxed_in": "rVV10", "starting_structure": "a measured one from the Crystallography Open Database", "before_relaxation": {"space_group": "I-42m", "cell": {"a": 5.834, "c": 11.404}, "sites": [["Cu", "4d", 0, 0.5, 0.25], ["Cd", "2a", 0, 0, 0], ["Sn", "2b", 0, 0, 0.5], ["Se", "8i", 0.2379, 0.2379, 0.3624]]}}, "values": {"volume_Å3_per_atom": 25.84, "density_g_per_cm3": 5.41, "formation_energy_eV_per_atom": -0.335, "band_gap_eV": 0.0, "magnetic_order": "none"}, "measured": ["Measured at an unlisted temperature: a = 5.834 Å and c = 11.404 Å (Olekseyuk et al., Journal of Alloys and Compounds 340, 141, 2002; COD 1531985). The relaxed volume is 6.5% larger. In the measured cell, the relaxed fractional coordinates put every atom within 0.08 Å of its measured place."], "notes_on_the_results": {"notes": ["Relaxed Cu₂CdSnSe₄: space group I-42m, 8 atoms in the primitive cell, 25.84 Å³ per atom, 5.41 g/cm³", "Neighbours: Cu has 4 Se at 2.46 Å [CuSe₄ tetrahedron, angles 105 to 118°]. Cd has 4 Se at 2.70 Å [CdSe₄ tetrahedron, angles 105 to 112°]. Sn has 4 Se at 2.65 Å [SnSe₄ tetrahedron, angles 103 to 113°]. Se has 2 Cu at 2.46 Å, 1 Sn at 2.65 Å and 1 Cd at 2.70 Å.", "Formation energy: −0.335 eV per atom, from fcc Cu (space group Fm-3m), hcp Cd (space group P6_3/mmc), grey Sn (space group Fd-3m) and trigonal Se (space group P3_121).", "Magnetism: no moments. No lower state came from starting with parallel spins.", "Band gap (rVV10): none, or under 0.05 eV, as the valence and conduction bands touch or nearly do. The density of states at the Fermi level, averaged over about 0.1 eV, is 0.03 per eV per atom."]}, "run_times": {"this_calculation": ["VASP, rVV10 single point, 4 runs (8 atoms): from 31 s (147 k-points, light settings) to 2.4 min (147 k-points, spin-polarised, light settings) on 16 vCPUs, summing to 4.7 min.", "The learned potential PET-OMat, finite-difference Hessian to precondition DFT's relaxation (8 atoms): 10 s on 4 vCPUs (AMD EPYC).", "VASP, rVV10 relaxation (8 atoms, 5×5×5 k-mesh, 3 steps): 10 min on 16 vCPUs (AMD EPYC).", "VASP, rVV10 single point with band energies (8 atoms, 245 k-points, bands at 256 k-points): 8.4 min on 16 vCPUs (AMD EPYC).", "Together these used 6.2 vCPU-hours."]}}